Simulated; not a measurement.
{"series": "Ions by the loss of CO from RuClₙ(CO)3, in the gas", "what_changes": "the number of Cl ligands, n", "about": "These values are gathered from the members' own records, and the series may have further members that aren't given here. A pair of members is compared in the methods that have both. The methods disagree on it if two put it in opposite orders, each by more than any stated margin, and it's otherwise too close to tell if one is within that margin. Signs are counted likewise. A percentage is null where the mean size is within the margin. Agreement between methods doesn't show that they're right.", "quantities": [{"quantity": "the threshold at 0 K of dissociative ionisation, in eV", "methods_and_checks": ["A threshold is the least energy that an electron has to bring for the parts at rest, with no barrier or resonance calculated, and a negative one means that the step gives out energy. Single points in PySCF, in a triple-zeta basis with diffuse functions (quadruple zeta for CCSD(T)), on ωB97X-D3(BJ) structures, with a shared spin–orbit shift and, unless the value is vertical, zero-point energy. A member may never have been made. Each ion has the lowest form that any start reached. Other isomers weren't searched for, and may lie lower. The check that follows covers only the members that are marked as within it. On 16 measured thresholds of dissociative ionisation (of halomethanes, three hydrides and three carbonyls), ωB97M-V is off by a mean of 0.25 eV (2.1%), which passes the limit of 3% that was set beforehand, as do its trends."], "members": [{"member": "e⁻ + Ru(CO)3 → Ru(CO)2⁺ + CO + 2 e⁻", "note": "ωB97M-V is 0.46 eV from CCSD(T) for this value, so the main value is unsure. CCSD(T) is unsure, since its triples move it by 0.61 eV for this value.", "ωB97M-V": 8.74, "PBE0-D3(BJ)": 9.23, "r²SCAN-D4": 9.51, "B2GP-PLYP-D3(BJ)": 9.56, "CCSD(T)": 9.2}, {"member": "e⁻ + RuCl2(CO)3 → RuCl2(CO)2⁺ + CO + 2 e⁻", "note": "The methods disagree on the spin of RuCl2(CO)2⁺: the quartet is lower in ωB97M-V, by up to 0.07 eV. The relaxed RuCl2(CO)2⁺ is taken as the doublet in every method.", "ωB97M-V": 10.62, "PBE0-D3(BJ)": 10.75, "r²SCAN-D4": 10.78, "B2GP-PLYP-D3(BJ)": 10.86}], "agreement": {"margin": 0.05, "all methods": {"on_each_member's_sign": {"agree": 2, "disagree": 0}, "on_each_pair's_order": {"agree": 1, "disagree": 0}}, "PBE0-D3(BJ) against ωB97M-V": {"on_each_member's_sign": {"agree": 2, "disagree": 0}, "on_each_pair's_order": {"agree": 1, "disagree": 0}, "mean_difference": 0.31, "mean_absolute_difference_as_percent_of_the_mean_size": 3.2, "mean_absolute_difference_in_changes_between_members_as_percent_of_their_mean_size": 19.1}, "r²SCAN-D4 against ωB97M-V": {"on_each_member's_sign": {"agree": 2, "disagree": 0}, "on_each_pair's_order": {"agree": 1, "disagree": 0}, "mean_difference": 0.465, "mean_absolute_difference_as_percent_of_the_mean_size": 4.8, "mean_absolute_difference_in_changes_between_members_as_percent_of_their_mean_size": 32.4}, "B2GP-PLYP-D3(BJ) against ωB97M-V": {"on_each_member's_sign": {"agree": 2, "disagree": 0}, "on_each_pair's_order": {"agree": 1, "disagree": 0}, "mean_difference": 0.53, "mean_absolute_difference_as_percent_of_the_mean_size": 5.5, "mean_absolute_difference_in_changes_between_members_as_percent_of_their_mean_size": 30.9}}}, {"quantity": "the threshold at 0 K of dissociative attachment, with the electron on what remains, in eV", "methods_and_checks": ["A threshold is the least energy that an electron has to bring for the parts at rest, with no barrier or resonance calculated, and a negative one means that the step gives out energy. Single points in PySCF, in a triple-zeta basis with diffuse functions (quadruple zeta for CCSD(T)), on ωB97X-D3(BJ) structures, with a shared spin–orbit shift and, unless the value is vertical, zero-point energy. A member may never have been made. Each ion has the lowest form that any start reached. Other isomers weren't searched for, and may lie lower. Thresholds of attachment aren't checked against measurements."], "members": [{"member": "e⁻ + Ru(CO)3 → Ru(CO)2⁻ + CO", "ωB97M-V": 0.35, "PBE0-D3(BJ)": 0.42, "r²SCAN-D4": 0.41, "B2GP-PLYP-D3(BJ)": 0.36, "CCSD(T)": 0.25}, {"member": "e⁻ + RuCl2(CO)3 → RuCl2(CO)2⁻ + CO", "ωB97M-V": -2.01, "PBE0-D3(BJ)": -1.78, "r²SCAN-D4": -1.69, "B2GP-PLYP-D3(BJ)": -1.88}], "agreement": {"margin": 0.05, "all methods": {"on_each_member's_sign": {"agree": 2, "disagree": 0}, "on_each_pair's_order": {"agree": 1, "disagree": 0}}, "PBE0-D3(BJ) against ωB97M-V": {"on_each_member's_sign": {"agree": 2, "disagree": 0}, "on_each_pair's_order": {"agree": 1, "disagree": 0}, "mean_difference": 0.15, "mean_absolute_difference_as_percent_of_the_mean_size": 12.7, "mean_absolute_difference_in_changes_between_members_as_percent_of_their_mean_size": 6.8}, "r²SCAN-D4 against ωB97M-V": {"on_each_member's_sign": {"agree": 2, "disagree": 0}, "on_each_pair's_order": {"agree": 1, "disagree": 0}, "mean_difference": 0.19, "mean_absolute_difference_as_percent_of_the_mean_size": 16.1, "mean_absolute_difference_in_changes_between_members_as_percent_of_their_mean_size": 11.0}, "B2GP-PLYP-D3(BJ) against ωB97M-V": {"on_each_member's_sign": {"agree": 2, "disagree": 0}, "on_each_pair's_order": {"agree": 1, "disagree": 0}, "mean_difference": 0.07, "mean_absolute_difference_as_percent_of_the_mean_size": 5.9, "mean_absolute_difference_in_changes_between_members_as_percent_of_their_mean_size": 5.1}}}]}